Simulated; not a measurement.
{"formula": "BaGe6", "space_group": "Cmcm", "property": "relaxed structure and formation energy", "method": {"name": "r²SCAN", "program": "dft", "known_error": "On alloys and other crystals with few anions or none in our tests, it missed measured formation enthalpies by 0.05 eV per atom and volumes by 1.5% on average. Its competing phases and elements may have used one too. Put on one zero, their energies agreed within 0.13 meV per atom in nine of ten, but about one magnetic run in fifty ended in another state."}, "notes": ["A learned potential took the relaxation's first steps, and DFT finished it. No distortion of lower symmetry was looked for, except any that an order of spins or orbitals brings, so the crystal may be unstable against one.", "The hull is built from a list of measured and predicted phases of these elements, in the same method. Most of those were relaxed by a learned potential and then loosely by DFT, which in a few left the potential's cell as it was.", "The states at the Fermi level are averaged over about 0.1 eV.", "A label such as Ge1 counts that element's sites, in the structure's order.", "The formation energy is relative to bcc Ba and diamond Ge.", "Our list of phases has no other structure of this formula, so none was compared."], "values": {"formation_energy_eV_per_atom": -0.179, "energy_above_hull_meV_per_atom": 91, "cohesive_energy_eV_per_atom": 3.8, "band_gap_eV": 0.0, "states_at_fermi_level_per_eV_per_atom": 0.31, "unenhanced_sommerfeld_coefficient_mJ_per_K2_per_mol_of_atoms": 0.74, "density_g_per_cm3": 5.89, "volume_Å3_per_atom": 23.09, "magnetic_order": "none", "dimensions_of_bonding": 3, "is_polar": false, "nearest_neighbours_Å": {"Ge–Ge": 2.52, "Ba–Ge": 3.34}, "neighbours": {"Ba": "18 Ge at 3.34 to 3.76 Å", "Ge1": "4 Ge (1 at 2.52, 1 at 2.57 and 2 at 2.61 Å) and 3 Ba (1 at 3.34 and 2 at 3.57 Å)", "Ge2": "4 Ge (1 at 2.52, 1 at 2.55 and 2 at 2.56 Å) and 3 Ba (2 at 3.58 and 1 at 3.61 Å) [1 more Ge at 3.41 Å]", "Ge3": "4 Ge (1 at 2.53, 1 at 2.55 and 2 at 2.61 Å) and 3 Ba (1 at 3.72 and 2 at 3.76 Å) [1 more Ge at 3.41 Å]"}, "lowest_mixture_of_other_formulas": [{"formula": "Ge", "share_of_atoms": 0.571}, {"formula": "BaGe2", "space_group": "Pnma", "share_of_atoms": 0.429, "formation_energy_eV_per_atom": -0.631, "structure_is_from": "the Materials Project"}], "energy_above_that_mixture_meV_per_atom": 91}, "measured": ["Measured at 293 K: a = 4.769 Å, b = 10.777 Å and c = 12.385 Å (Akselrud et al., Inorganic Chemistry, 2014; COD 4341768). The relaxed volume is 1.5% larger. In the measured cell, the relaxed fractional coordinates put every atom within 0.05 Å of its measured place.", "Measured: volume 22.73 Å³/atom (293 K, diffraction)."], "structure": {"cell": {"a": 4.766, "b": 10.827, "c": 12.526}, "sites": [["Ba", "4c", 0, 0.2281, 0.25], ["Ge", "8f", 0, 0.0564, 0.6474], ["Ge", "8f", 0, 0.2515, 0.5374], ["Ge", "8f", 0, 0.4762, 0.5987]], "relaxed_in": "r²SCAN", "before_relaxation": {"source": "a measured one from the Crystallography Open Database", "space_group": "Cmcm", "cell": {"a": 4.769, "b": 10.777, "c": 12.385}, "sites": [["Ba", "4c", 0, 0.2304, 0.25], ["Ge", "8f", 0, 0.054, 0.644], ["Ge", "8f", 0, 0.251, 0.5357], ["Ge", "8f", 0, 0.4766, 0.598]]}}, "notes_on_the_results": {"notes": ["The relaxed crystal is itself among the listed phases, one from the Materials Project, and the Materials Project or the COD lists a sample in its space group.", "No moments survive from a start with parallel spins."]}, "run_times": {"relaxation_and_ground_state": ["r²SCAN single point, 2 runs (14 atoms): 10 s (30 k-points, spin-polarised) and 12 s (120 k-points, light settings) on 4 vCPUs (AMD EPYC).", "r²SCAN single point, 2 runs (14 atoms): 10 s (120 k-points, spin-polarised, light settings) and 13 s (324 k-points) on 16 vCPUs (AMD EPYC).", "r²SCAN relaxation, 2 runs (14 atoms): 14 s (144 k-points, 5 steps) and 17 s (324 k-points, 4 steps) on 16 vCPUs (AMD EPYC).", "r²SCAN single point with band energies (14 atoms, 128 k-points, bands at 124 k-points): 19 s on 16 vCPUs (AMD EPYC).", "Together these used 21 vCPU-minutes."]}}